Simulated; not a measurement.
{"material": "monolayer PdSe₂ on WSi₂(110)", "family": "contacts to monolayer semiconductors", "design": {"channel": "PdSe2", "contact": "WSi2", "face": null}, "system": "monolayer PdSe₂ on WSi₂(110)", "channel": "PdSe₂", "contact": "WSi₂", "contact_structure": "C11b", "contact_face": "(110)", "method": "One unstrained sheet on a slab of the contact, relaxed in r²SCAN+rVV10 by our DFT code, with 0.1 eV of Gaussian smearing, from a structure that the learned potential PET-MAD had chosen and relaxed. The free sheet's HSE06 band edges, with spin–orbit shifts from r²SCAN in VASP, are placed by the electrostatic potential at the sheet's innermost atoms. The values are the cells' weighted mean.", "check_against_measurements": {"summary": "Against published spectra of 18 monolayers on clean conductors (such as those of Bruix et al.), hole barriers were 0.20 eV off (root mean square, and 0.64 at worst), and the change from one channel to another 0.13 eV off, while three monolayer transistors' electron barriers (Xing et al. and Liu et al.) were 0.16 to 0.63 eV under the calculated ones. The change from one contact to another is much less sure: in those spectra it was 0.23 eV off, no better than predicting no change (0.20), and in devices, mostly of thicker flakes that were calculated as one sheet, it was 0.34 eV off against 0.42, a gain that rests on one laboratory's series, with only 5 of 14 large calculated changes measured at half their size or more. One more measured contact gave no result, as its relaxation didn't settle. A later comparison, with one spectrum each of MoSSe, WSSe, PtTe₂, phosphorene, arsenene and PbI₂ (such as that of Sakano et al.), was worse: their hole barriers were 0.38 eV off (0.73 for phosphorene), and a change of channel 0.41 eV, against 0.73 for predicting none. Beyond those, only the dichalcogenides of Mo and W, PtSe₂, InSe and GaSe were compared. The other properties, the metallic compounds and most of the other contacts weren't.", "properties": {"electron barrier": {"bar": "missed, with an error of 0.23 eV in a change of contact in spectra, against 0.20 for predicting no change, though it met the bar in devices and, over all the spectra, for a change of channel", "least_change_taken_as_resolved": "0.45 eV"}, "hole barrier": {"bar": "missed, with an error of 0.23 eV in a change of contact in spectra, against 0.20 for predicting no change, though it met the bar in devices and, over all the spectra, for a change of channel", "least_change_taken_as_resolved": "0.45 eV"}}, "failed": {"a barrier's change between two contacts, against spectra": "an error in a change of 0.23 eV, against a bar of 0.40 and 0.20 for predicting no change, though it beat that against devices"}}, "limits": "This is an ideal, clean and static contact to an undoped sheet, unlike a metal that is evaporated straight onto one. The free sheet's edges are moved rigidly, which leaves out the contact's screening of the gap and the mixing of their states. Barriers read from transistors can be far lower. Only pure Fe, Co and Ni have spin, and no charge density wave is looked for, though a contact's free top layer can relax into one. The sheet can shift one thin slab's work function by up to about 0.3 eV.", "caution": "Some of these results are doubtful; see the notes after them.", "definitions": "The electron barrier is the sheet's conduction edge less the Fermi level, and the hole barrier the Fermi level less its valence edge. The spacing is between the two facing planes of atoms. The work of separation parts the two without letting either relax.", "free_sheet": {"structure": "pentagonal", "lattice_A": [5.642, 5.847], "ionisation_energy_eV": 5.971, "electron_affinity_eV": 3.726}, "values": {"electron_barrier_eV": 0.798, "hole_barrier_eV": 1.447, "work_function_of_slab_underside_eV": 4.296, "vacuum_level_change_on_adding_sheet_eV": 0.873, "rigid_work_of_separation_J_per_m2": 2.798, "spacing_between_outer_planes_A": 2.57}, "cells": [{"contact_thickness": "4 planes", "contact_strains": [0.0418, -0.0047], "area_A2": 164.92, "weight": 0.5, "values": {"electron_barrier_eV": 0.804, "hole_barrier_eV": 1.441, "work_function_of_slab_underside_eV": 4.309, "vacuum_level_change_on_adding_sheet_eV": 0.865, "rigid_work_of_separation_J_per_m2": 2.781, "spacing_between_outer_planes_A": 2.566}, "largest_force_eV_per_A": 0.034, "structure_from_learned_potential": {"cell_A": [[5.642, 5.847, 0.0], [-16.925, 11.693, 0.0], [0.0, 0.0, 25.399]], "symbols": ["Se", "Se", "Pd", "Pd", "Se", "Se", "Se", "Se", "Pd", "Pd", "Se", "Se", "Se", "Se", "Pd", "Pd", "Se", "Se", "Se", "Se", "Pd", "Pd", "Se", "Se", "Se", "Se", "Pd", "Pd", "Se", "Se", "W", "W", "W", "W", "W", "W", "W", "W", "W", "Si", "Si", "Si", "Si", "Si", "Si", "Si", "Si", "Si", "Si", "Si", "Si", "Si", "Si", "Si", "Si", "Si", "Si", "W", "W", "W", "W", "W", "W", "W", "W", "W", "Si", "Si", "Si", "Si", "Si", "Si", "Si", "Si", "Si", "Si", "Si", "Si", "Si", "Si", "Si", "Si", "Si", "Si", "W", "W", "W", "W", "W", "W", "W", "W", "W", "Si", "Si", "Si", "Si", "Si", "Si", "Si", "Si", "Si", "Si", "Si", "Si", "Si", "Si", "Si", "Si", "Si", "Si", "W", "W", "W", "W", "W", "W", "W", "W", "W", "Si", "Si", "Si", "Si", "Si", "Si", "Si", "Si", "Si", "Si", "Si", "Si", "Si", "Si", "Si", "Si", "Si", "Si"], "positions_A": [[-18.019, 17.536, 17.621], [-16.195, 20.418, 17.869], [-15.771, 18.226, 17.063], [-12.86, 21.152, 16.759], [-15.085, 21.788, 16.144], [-13.542, 18.822, 16.39], [-12.342, 11.609, 17.72], [-10.767, 14.568, 18.093], [-10.145, 12.435, 17.02], [-7.323, 15.387, 16.577], [-9.737, 15.888, 16.33], [-8.007, 13.117, 16.079], [-12.224, 17.496, 17.967], [-10.717, 20.436, 17.677], [-10.173, 18.201, 16.797], [-7.249, 21.154, 17.107], [-9.45, 21.901, 16.252], [-7.794, 18.959, 16.198], [-6.406, 5.811, 18.206], [-5.026, 8.47, 18.399], [-4.33, 6.54, 17.066], [-1.528, 9.493, 17.5], [-3.694, 10.361, 18.101], [-2.257, 7.533, 16.269], [-5.468, 11.114, 16.291], [-5.127, 14.642, 17.443], [-4.326, 13.173, 15.614], [-0.111, 14.504, 15.719], [-3.616, 16.119, 16.335], [-1.707, 12.674, 16.129], [0.033, 0.018, 13.707], [1.288, 4.535, 13.759], [-3.153, 3.305, 13.79], [-1.884, 7.76, 13.766], [-6.31, 6.465, 13.774], [-5.039, 11.002, 13.811], [-9.418, 9.782, 13.792], [-8.137, 14.268, 13.749], [-12.572, 13.007, 13.762], [-14.397, 11.039, 13.708], [-13.081, 15.64, 13.794], [-0.587, 2.607, 13.802], [0.671, 7.147, 13.848], [-3.751, 5.869, 13.73], [-2.497, 10.348, 13.779], [-6.948, 9.111, 13.732], [-11.298, 7.868, 13.737], [-10.086, 12.349, 13.763], [-11.972, 10.414, 13.89], [-10.689, 14.936, 13.822], [1.829, 1.946, 13.749], [3.147, 6.531, 13.82], [-1.233, 5.188, 13.802], [-0.073, 9.734, 13.774], [-4.373, 8.43, 13.765], [-8.765, 7.109, 13.659], [-7.545, 11.669, 13.763], [-11.91, 15.266, 11.514], [0.627, 2.274, 11.514], [1.88, 6.821, 11.514], [-2.507, 5.522, 11.514], [-1.254, 10.069, 11.514], [-5.642, 8.77, 11.514], [-10.029, 7.471, 11.514], [-8.776, 12.018, 11.514], [-13.164, 10.719, 11.514], [-9.392, 14.614, 11.542], [-13.78, 13.314, 11.542], [4.399, 6.169, 11.542], [0.011, 4.869, 11.542], [-4.377, 3.57, 11.542], [-3.123, 8.117, 11.542], [-7.511, 6.818, 11.542], [-6.258, 11.366, 11.542], [-10.646, 10.066, 11.542], [-6.906, 13.97, 11.542], [-11.294, 12.67, 11.542], [-15.682, 11.371, 11.542], [2.497, 4.225, 11.542], [-1.891, 2.926, 11.542], [-0.638, 7.473, 11.542], [-5.026, 6.174, 11.542], [-3.772, 10.722, 11.542], [-8.16, 9.422, 11.542], [-12.537, 12.992, 9.316], [0.0, 0.0, 9.316], [1.254, 4.547, 9.316], [-3.134, 3.248, 9.316], [-1.88, 7.795, 9.316], [-6.268, 6.496, 9.316], [-5.015, 11.044, 9.316], [-9.403, 9.744, 9.316], [-8.149, 14.292, 9.316], [-10.019, 12.34, 9.255], [-14.407, 11.041, 9.255], [-13.153, 15.588, 9.255], [-0.616, 2.596, 9.255], [0.638, 7.143, 9.255], [-3.75, 5.844, 9.255], [-2.497, 10.391, 9.255], [-6.884, 9.092, 9.255], [-11.272, 7.793, 9.255], [-7.533, 11.696, 9.255], [-11.921, 10.397, 9.255], [-10.667, 14.944, 9.255], [1.87, 1.952, 9.255], [3.123, 6.499, 9.255], [-1.264, 5.2, 9.255], [-0.011, 9.747, 9.255], [-4.399, 8.448, 9.255], [-8.786, 7.149, 9.255], [-13.164, 10.719, 7.125], [-11.91, 15.266, 7.125], [0.627, 2.274, 7.125], [1.88, 6.821, 7.125], [-2.507, 5.522, 7.125], [-1.254, 10.069, 7.125], [-5.642, 8.77, 7.125], [-10.029, 7.471, 7.125], [-8.776, 12.018, 7.125], [-10.646, 10.066, 7.0], [-9.392, 14.614, 7.0], [-13.78, 13.314, 7.0], [4.399, 6.169, 7.0], [0.011, 4.869, 7.0], [-4.377, 3.57, 7.0], [-3.123, 8.117, 7.0], [-7.511, 6.818, 7.0], [-6.258, 11.366, 7.0], [-8.16, 9.422, 7.0], [-6.906, 13.97, 7.0], [-11.294, 12.67, 7.0], [-15.682, 11.371, 7.0], [2.497, 4.225, 7.0], [-1.891, 2.926, 7.0], [-0.638, 7.473, 7.0], [-5.026, 6.174, 7.0], [-3.772, 10.722, 7.0]]}, "structure_after_dft": {"cell_A": [[5.642, 5.847, 0.0], [-16.925, 11.693, 0.0], [0.0, 0.0, 25.399]], "symbols": ["Se", "Se", "Pd", "Pd", "Se", "Se", "Se", "Se", "Pd", "Pd", "Se", "Se", "Se", "Se", "Pd", "Pd", "Se", "Se", "Se", "Se", "Pd", "Pd", "Se", "Se", "Se", "Se", "Pd", "Pd", "Se", "Se", "W", "W", "W", "W", "W", "W", "W", "W", "W", "Si", "Si", "Si", "Si", "Si", "Si", "Si", "Si", "Si", "Si", "Si", "Si", "Si", "Si", "Si", "Si", "Si", "Si", "W", "W", "W", "W", "W", "W", "W", "W", "W", "Si", "Si", "Si", "Si", "Si", "Si", "Si", "Si", "Si", "Si", "Si", "Si", "Si", "Si", "Si", "Si", "Si", "Si", "W", "W", "W", "W", "W", "W", "W", "W", "W", "Si", "Si", "Si", "Si", "Si", "Si", "Si", "Si", "Si", "Si", "Si", "Si", "Si", "Si", "Si", "Si", "Si", "Si", "W", "W", "W", "W", "W", "W", "W", "W", "W", "Si", "Si", "Si", "Si", "Si", "Si", "Si", "Si", "Si", "Si", "Si", "Si", "Si", "Si", "Si", "Si", "Si", "Si"], "positions_A": [[-18.222, 17.404, 17.326], [-16.27, 20.312, 17.686], [-16.059, 18.259, 16.442], [-12.337, 21.408, 15.553], [-15.821, 21.998, 15.82], [-13.912, 19.212, 15.84], [-12.379, 11.451, 17.666], [-10.763, 14.41, 18.021], [-10.182, 12.259, 16.941], [-7.301, 15.254, 16.501], [-9.75, 15.716, 16.255], [-8.047, 12.958, 16.029], [-12.158, 17.423, 17.909], [-10.929, 20.274, 17.398], [-10.235, 18.073, 16.579], [-7.21, 21.085, 17.06], [-9.401, 21.84, 16.369], [-7.825, 18.889, 16.174], [-6.24, 5.555, 18.758], [-5.304, 8.52, 18.394], [-4.479, 6.513, 17.308], [-1.609, 9.451, 17.665], [-3.728, 10.295, 18.429], [-2.471, 7.59, 16.325], [-5.454, 11.114, 16.281], [-5.248, 14.5, 17.625], [-4.348, 13.229, 15.655], [-0.129, 14.442, 15.796], [-3.625, 15.892, 16.385], [-1.695, 12.533, 16.099], [0.045, -0.018, 13.707], [1.268, 4.543, 13.849], [-3.186, 3.27, 13.818], [-1.94, 7.812, 13.756], [-6.313, 6.473, 13.824], [-5.027, 11.0, 13.86], [-9.414, 9.774, 13.78], [-8.132, 14.263, 13.736], [-12.574, 13.024, 13.76], [-14.391, 11.024, 13.73], [-13.062, 15.592, 13.847], [-0.605, 2.412, 13.762], [0.607, 7.168, 13.945], [-3.763, 5.916, 13.736], [-2.526, 10.348, 13.791], [-6.942, 9.12, 13.78], [-11.287, 7.895, 13.758], [-10.122, 12.329, 13.857], [-11.985, 10.384, 13.942], [-10.665, 14.919, 13.929], [1.83, 1.914, 13.82], [3.191, 6.347, 13.836], [-1.229, 5.374, 13.783], [-0.107, 9.625, 13.8], [-4.412, 8.435, 13.799], [-8.744, 7.172, 13.74], [-7.539, 11.659, 13.827], [-11.91, 15.266, 11.559], [0.627, 2.274, 11.559], [1.88, 6.821, 11.559], [-2.507, 5.522, 11.559], [-1.254, 10.069, 11.559], [-5.642, 8.77, 11.559], [-10.029, 7.471, 11.559], [-8.776, 12.018, 11.559], [-13.164, 10.719, 11.559], [-9.392, 14.614, 11.564], [-13.78, 13.314, 11.564], [4.399, 6.169, 11.564], [0.011, 4.869, 11.564], [-4.377, 3.57, 11.564], [-3.123, 8.117, 11.564], [-7.511, 6.818, 11.564], [-6.258, 11.366, 11.564], [-10.646, 10.066, 11.564], [-6.906, 13.97, 11.564], [-11.294, 12.67, 11.564], [-15.682, 11.371, 11.564], [2.497, 4.225, 11.564], [-1.891, 2.926, 11.564], [-0.638, 7.473, 11.564], [-5.026, 6.174, 11.564], [-3.772, 10.722, 11.564], [-8.16, 9.422, 11.564], [-12.537, 12.992, 9.325], [0.0, 0.0, 9.325], [1.254, 4.547, 9.325], [-3.134, 3.248, 9.325], [-1.88, 7.795, 9.325], [-6.268, 6.496, 9.325], [-5.015, 11.044, 9.325], [-9.403, 9.744, 9.325], [-8.149, 14.292, 9.325], [-10.019, 12.34, 9.287], [-14.407, 11.041, 9.287], [-13.153, 15.588, 9.287], [-0.616, 2.596, 9.287], [0.638, 7.143, 9.287], [-3.75, 5.844, 9.287], [-2.497, 10.391, 9.287], [-6.884, 9.092, 9.287], [-11.272, 7.793, 9.287], [-7.533, 11.696, 9.287], [-11.921, 10.397, 9.287], [-10.667, 14.944, 9.287], [1.87, 1.952, 9.287], [3.123, 6.499, 9.287], [-1.264, 5.2, 9.287], [-0.011, 9.747, 9.287], [-4.399, 8.448, 9.287], [-8.786, 7.149, 9.287], [-13.164, 10.719, 7.157], [-11.91, 15.266, 7.157], [0.627, 2.274, 7.157], [1.88, 6.821, 7.157], [-2.507, 5.522, 7.157], [-1.254, 10.069, 7.157], [-5.642, 8.77, 7.157], [-10.029, 7.471, 7.157], [-8.776, 12.018, 7.157], [-10.646, 10.066, 7.023], [-9.392, 14.614, 7.023], [-13.78, 13.314, 7.023], [4.399, 6.169, 7.023], [0.011, 4.869, 7.023], [-4.377, 3.57, 7.023], [-3.123, 8.117, 7.023], [-7.511, 6.818, 7.023], [-6.258, 11.366, 7.023], [-8.16, 9.422, 7.023], [-6.906, 13.97, 7.023], [-11.294, 12.67, 7.023], [-15.682, 11.371, 7.023], [2.497, 4.225, 7.023], [-1.891, 2.926, 7.023], [-0.638, 7.473, 7.023], [-5.026, 6.174, 7.023], [-3.772, 10.722, 7.023]]}}, {"contact_thickness": "5 planes", "contact_strains": [0.0418, -0.0047], "area_A2": 164.92, "weight": 0.5, "values": {"electron_barrier_eV": 0.793, "hole_barrier_eV": 1.452, "work_function_of_slab_underside_eV": 4.283, "vacuum_level_change_on_adding_sheet_eV": 0.88, "rigid_work_of_separation_J_per_m2": 2.814, "spacing_between_outer_planes_A": 2.573}, "largest_force_eV_per_A": 0.036, "structure_from_learned_potential": {"cell_A": [[5.642, 5.847, 0.0], [-16.925, 11.693, 0.0], [0.0, 0.0, 27.592]], "symbols": ["Se", "Se", "Pd", "Pd", "Se", "Se", "Se", "Se", "Pd", "Pd", "Se", "Se", "Se", "Se", "Pd", "Pd", "Se", "Se", "Se", "Se", "Pd", "Pd", "Se", "Se", "Se", "Se", "Pd", "Pd", "Se", "Se", "W", "W", "W", "W", "W", "W", "W", "W", "W", "Si", "Si", "Si", "Si", "Si", "Si", "Si", "Si", "Si", "Si", "Si", "Si", "Si", "Si", "Si", "Si", "Si", "Si", "W", "W", "W", "W", "W", "W", "W", "W", "W", "Si", "Si", "Si", "Si", "Si", "Si", "Si", "Si", "Si", "Si", "Si", "Si", "Si", "Si", "Si", "Si", "Si", "Si", "W", "W", "W", "W", "W", "W", "W", "W", "W", "Si", "Si", "Si", "Si", "Si", "Si", "Si", "Si", "Si", "Si", "Si", "Si", "Si", "Si", "Si", "Si", "Si", "Si", "W", "W", "W", "W", "W", "W", "W", "W", "W", "Si", "Si", "Si", "Si", "Si", "Si", "Si", "Si", "Si", "Si", "Si", "Si", "Si", "Si", "Si", "Si", "Si", "Si", "W", "W", "W", "W", "W", "W", "W", "W", "W", "Si", "Si", "Si", "Si", "Si", "Si", "Si", "Si", "Si", "Si", "Si", "Si", "Si", "Si", "Si", "Si", "Si", "Si"], "positions_A": [[-11.712, 17.614, 18.56], [-11.312, 21.128, 19.739], [-10.585, 19.674, 17.875], [-6.394, 20.984, 17.977], [-9.854, 22.623, 18.586], [-7.996, 19.146, 18.362], [-7.314, 12.325, 19.888], [-5.553, 15.173, 20.127], [-5.073, 12.998, 19.296], [-2.156, 15.927, 19.091], [-4.38, 16.542, 18.454], [-2.81, 13.598, 18.69], [-7.06, 18.129, 20.436], [-5.724, 20.786, 20.592], [-4.971, 18.838, 19.298], [-2.18, 21.792, 19.79], [-4.357, 22.667, 20.383], [-2.888, 19.837, 18.538], [-1.63, 6.415, 20.013], [-0.058, 9.359, 20.41], [0.557, 7.236, 19.32], [3.398, 10.163, 18.909], [1.008, 10.67, 18.664], [2.676, 7.921, 18.342], [-1.491, 12.279, 20.24], [0.018, 15.229, 19.945], [0.562, 12.992, 19.079], [3.483, 15.945, 19.363], [1.268, 16.678, 18.493], [2.933, 13.747, 18.46], [-0.015, -0.04, 16.07], [1.242, 4.58, 16.046], [-3.119, 3.227, 16.01], [-1.911, 7.804, 16.014], [-6.239, 6.515, 15.964], [-4.976, 11.033, 16.015], [-9.425, 9.803, 16.047], [-8.148, 14.256, 16.029], [-12.578, 12.965, 16.024], [-14.404, 10.991, 16.051], [-13.207, 15.611, 15.992], [-0.643, 2.662, 16.01], [0.574, 7.142, 16.039], [-3.744, 5.84, 15.998], [-2.423, 10.439, 16.053], [-6.85, 9.118, 16.077], [-11.236, 7.8, 16.127], [-10.014, 12.358, 16.014], [-11.982, 10.393, 16.049], [-10.641, 14.911, 16.043], [1.896, 1.914, 15.919], [3.116, 6.471, 16.035], [-1.311, 5.212, 16.138], [-0.034, 9.751, 16.097], [-4.438, 8.437, 16.018], [-8.769, 7.199, 16.096], [-7.501, 11.686, 16.073], [-11.91, 15.266, 13.775], [0.627, 2.274, 13.775], [1.88, 6.821, 13.775], [-2.507, 5.522, 13.775], [-1.254, 10.069, 13.775], [-5.642, 8.77, 13.775], [-10.029, 7.471, 13.775], [-8.776, 12.018, 13.775], [-13.164, 10.719, 13.775], [-9.392, 14.614, 13.808], [-13.78, 13.314, 13.808], [4.399, 6.169, 13.808], [0.011, 4.869, 13.808], [-4.377, 3.57, 13.808], [-3.123, 8.117, 13.808], [-7.511, 6.818, 13.808], [-6.258, 11.366, 13.808], [-10.646, 10.066, 13.808], [-6.906, 13.97, 13.808], [-11.294, 12.67, 13.808], [-15.682, 11.371, 13.808], [2.497, 4.225, 13.808], [-1.891, 2.926, 13.808], [-0.638, 7.473, 13.808], [-5.026, 6.174, 13.808], [-3.772, 10.722, 13.808], [-8.16, 9.422, 13.808], [-12.537, 12.992, 11.55], [0.0, 0.0, 11.55], [1.254, 4.547, 11.55], [-3.134, 3.248, 11.55], [-1.88, 7.795, 11.55], [-6.268, 6.496, 11.55], [-5.015, 11.044, 11.55], [-9.403, 9.744, 11.55], [-8.149, 14.292, 11.55], [-10.019, 12.34, 11.532], [-14.407, 11.041, 11.532], [-13.153, 15.588, 11.532], [-0.616, 2.596, 11.532], [0.638, 7.143, 11.532], [-3.75, 5.844, 11.532], [-2.497, 10.391, 11.532], [-6.884, 9.092, 11.532], [-11.272, 7.793, 11.532], [-7.533, 11.696, 11.532], [-11.921, 10.397, 11.532], [-10.667, 14.944, 11.532], [1.87, 1.952, 11.532], [3.123, 6.499, 11.532], [-1.264, 5.2, 11.532], [-0.011, 9.747, 11.532], [-4.399, 8.448, 11.532], [-8.786, 7.149, 11.532], [-13.164, 10.719, 9.322], [-11.91, 15.266, 9.322], [0.627, 2.274, 9.322], [1.88, 6.821, 9.322], [-2.507, 5.522, 9.322], [-1.254, 10.069, 9.322], [-5.642, 8.77, 9.322], [-10.029, 7.471, 9.322], [-8.776, 12.018, 9.322], [-10.646, 10.066, 9.265], [-9.392, 14.614, 9.265], [-13.78, 13.314, 9.265], [4.399, 6.169, 9.265], [0.011, 4.869, 9.265], [-4.377, 3.57, 9.265], [-3.123, 8.117, 9.265], [-7.511, 6.818, 9.265], [-6.258, 11.366, 9.265], [-8.16, 9.422, 9.265], [-6.906, 13.97, 9.265], [-11.294, 12.67, 9.265], [-15.682, 11.371, 9.265], [2.497, 4.225, 9.265], [-1.891, 2.926, 9.265], [-0.638, 7.473, 9.265], [-5.026, 6.174, 9.265], [-3.772, 10.722, 9.265], [-8.149, 14.292, 7.135], [-12.537, 12.992, 7.135], [0.0, 0.0, 7.135], [1.254, 4.547, 7.135], [-3.134, 3.248, 7.135], [-1.88, 7.795, 7.135], [-6.268, 6.496, 7.135], [-5.015, 11.044, 7.135], [-9.403, 9.744, 7.135], [-11.272, 7.793, 7.0], [-10.019, 12.34, 7.0], [-14.407, 11.041, 7.0], [-13.153, 15.588, 7.0], [-0.616, 2.596, 7.0], [0.638, 7.143, 7.0], [-3.75, 5.844, 7.0], [-2.497, 10.391, 7.0], [-6.884, 9.092, 7.0], [-8.786, 7.149, 7.0], [-7.533, 11.696, 7.0], [-11.921, 10.397, 7.0], [-10.667, 14.944, 7.0], [1.87, 1.952, 7.0], [3.123, 6.499, 7.0], [-1.264, 5.2, 7.0], [-0.011, 9.747, 7.0], [-4.399, 8.448, 7.0]]}, "structure_after_dft": {"cell_A": [[5.642, 5.847, 0.0], [-16.925, 11.693, 0.0], [0.0, 0.0, 27.592]], "symbols": ["Se", "Se", "Pd", "Pd", "Se", "Se", "Se", "Se", "Pd", "Pd", "Se", "Se", "Se", "Se", "Pd", "Pd", "Se", "Se", "Se", "Se", "Pd", "Pd", "Se", "Se", "Se", "Se", "Pd", "Pd", "Se", "Se", "W", "W", "W", "W", "W", "W", "W", "W", "W", "Si", "Si", "Si", "Si", "Si", "Si", "Si", "Si", "Si", "Si", "Si", "Si", "Si", "Si", "Si", "Si", "Si", "Si", "W", "W", "W", "W", "W", "W", "W", "W", "W", "Si", "Si", "Si", "Si", "Si", "Si", "Si", "Si", "Si", "Si", "Si", "Si", "Si", "Si", "Si", "Si", "Si", "Si", "W", "W", "W", "W", "W", "W", "W", "W", "W", "Si", "Si", "Si", "Si", "Si", "Si", "Si", "Si", "Si", "Si", "Si", "Si", "Si", "Si", "Si", "Si", "Si", "Si", "W", "W", "W", "W", "W", "W", "W", "W", "W", "Si", "Si", "Si", "Si", "Si", "Si", "Si", "Si", "Si", "Si", "Si", "Si", "Si", "Si", "Si", "Si", "Si", "Si", "W", "W", "W", "W", "W", "W", "W", "W", "W", "Si", "Si", "Si", "Si", "Si", "Si", "Si", "Si", "Si", "Si", "Si", "Si", "Si", "Si", "Si", "Si", "Si", "Si"], "positions_A": [[-11.745, 17.618, 18.527], [-11.512, 21.019, 19.862], [-10.615, 19.721, 17.909], [-6.393, 20.946, 18.047], [-9.892, 22.42, 18.639], [-7.968, 19.041, 18.357], [-7.563, 12.219, 19.58], [-5.611, 15.125, 19.94], [-5.397, 13.072, 18.702], [-1.679, 16.222, 17.806], [-5.165, 16.805, 18.077], [-3.242, 14.017, 18.104], [-6.865, 17.904, 21.01], [-5.927, 20.87, 20.652], [-5.108, 18.862, 19.561], [-2.234, 21.802, 19.922], [-4.355, 22.64, 20.696], [-3.098, 19.943, 18.58], [-1.719, 6.283, 19.917], [-0.118, 9.236, 20.295], [0.481, 7.093, 19.215], [3.359, 10.091, 18.756], [0.901, 10.541, 18.537], [2.618, 7.802, 18.311], [-1.508, 12.243, 20.183], [-0.272, 15.1, 19.661], [0.414, 12.892, 18.852], [3.44, 15.907, 19.325], [1.254, 16.656, 18.619], [2.83, 13.714, 18.425], [-0.017, -0.044, 16.109], [1.242, 4.582, 16.038], [-3.117, 3.206, 15.991], [-1.917, 7.836, 16.015], [-6.218, 6.485, 15.966], [-4.996, 11.047, 16.104], [-9.454, 9.77, 16.074], [-8.207, 14.312, 16.01], [-12.582, 12.97, 16.072], [-14.438, 11.002, 16.045], [-13.211, 15.62, 16.037], [-0.63, 2.704, 16.016], [0.546, 7.141, 16.101], [-3.726, 5.828, 15.99], [-2.398, 10.402, 16.096], [-6.87, 8.914, 16.015], [-11.302, 7.823, 16.203], [-10.03, 12.414, 15.99], [-12.018, 10.283, 16.057], [-10.679, 14.934, 16.056], [1.912, 1.978, 15.997], [3.108, 6.469, 16.077], [-1.33, 5.193, 16.208], [-0.001, 9.732, 16.186], [-4.436, 8.416, 16.074], [-8.718, 7.007, 16.096], [-7.497, 11.876, 16.036], [-11.91, 15.266, 13.808], [0.627, 2.274, 13.808], [1.88, 6.821, 13.808], [-2.507, 5.522, 13.808], [-1.254, 10.069, 13.808], [-5.642, 8.77, 13.808], [-10.029, 7.471, 13.808], [-8.776, 12.018, 13.808], [-13.164, 10.719, 13.808], [-9.392, 14.614, 13.822], [-13.78, 13.314, 13.822], [4.399, 6.169, 13.822], [0.011, 4.869, 13.822], [-4.377, 3.57, 13.822], [-3.123, 8.117, 13.822], [-7.511, 6.818, 13.822], [-6.258, 11.366, 13.822], [-10.646, 10.066, 13.822], [-6.906, 13.97, 13.822], [-11.294, 12.67, 13.822], [-15.682, 11.371, 13.822], [2.497, 4.225, 13.822], [-1.891, 2.926, 13.822], [-0.638, 7.473, 13.822], [-5.026, 6.174, 13.822], [-3.772, 10.722, 13.822], [-8.16, 9.422, 13.822], [-12.537, 12.992, 11.564], [0.0, 0.0, 11.564], [1.254, 4.547, 11.564], [-3.134, 3.248, 11.564], [-1.88, 7.795, 11.564], [-6.268, 6.496, 11.564], [-5.015, 11.044, 11.564], [-9.403, 9.744, 11.564], [-8.149, 14.292, 11.564], [-10.019, 12.34, 11.554], [-14.407, 11.041, 11.554], [-13.153, 15.588, 11.554], [-0.616, 2.596, 11.554], [0.638, 7.143, 11.554], [-3.75, 5.844, 11.554], [-2.497, 10.391, 11.554], [-6.884, 9.092, 11.554], [-11.272, 7.793, 11.554], [-7.533, 11.696, 11.554], [-11.921, 10.397, 11.554], [-10.667, 14.944, 11.554], [1.87, 1.952, 11.554], [3.123, 6.499, 11.554], [-1.264, 5.2, 11.554], [-0.011, 9.747, 11.554], [-4.399, 8.448, 11.554], [-8.786, 7.149, 11.554], [-13.164, 10.719, 9.324], [-11.91, 15.266, 9.324], [0.627, 2.274, 9.324], [1.88, 6.821, 9.324], [-2.507, 5.522, 9.324], [-1.254, 10.069, 9.324], [-5.642, 8.77, 9.324], [-10.029, 7.471, 9.324], [-8.776, 12.018, 9.324], [-10.646, 10.066, 9.285], [-9.392, 14.614, 9.285], [-13.78, 13.314, 9.285], [4.399, 6.169, 9.285], [0.011, 4.869, 9.285], [-4.377, 3.57, 9.285], [-3.123, 8.117, 9.285], [-7.511, 6.818, 9.285], [-6.258, 11.366, 9.285], [-8.16, 9.422, 9.285], [-6.906, 13.97, 9.285], [-11.294, 12.67, 9.285], [-15.682, 11.371, 9.285], [2.497, 4.225, 9.285], [-1.891, 2.926, 9.285], [-0.638, 7.473, 9.285], [-5.026, 6.174, 9.285], [-3.772, 10.722, 9.285], [-8.149, 14.292, 7.155], [-12.537, 12.992, 7.155], [0.0, 0.0, 7.155], [1.254, 4.547, 7.155], [-3.134, 3.248, 7.155], [-1.88, 7.795, 7.155], [-6.268, 6.496, 7.155], [-5.015, 11.044, 7.155], [-9.403, 9.744, 7.155], [-11.272, 7.793, 7.023], [-10.019, 12.34, 7.023], [-14.407, 11.041, 7.023], [-13.153, 15.588, 7.023], [-0.616, 2.596, 7.023], [0.638, 7.143, 7.023], [-3.75, 5.844, 7.023], [-2.497, 10.391, 7.023], [-6.884, 9.092, 7.023], [-8.786, 7.149, 7.023], [-7.533, 11.696, 7.023], [-11.921, 10.397, 7.023], [-10.667, 14.944, 7.023], [1.87, 1.952, 7.023], [3.123, 6.499, 7.023], [-1.264, 5.2, 7.023], [-0.011, 9.747, 7.023], [-4.399, 8.448, 7.023]]}}], "notes_on_the_results": {"notes": ["in the first cell, the atoms of the sheet's lowest plane lie from 2.01 to 4.62 Å over the contact's top plane, and the barriers are means over places that differ by up to 0.67 eV", "in the second cell, the atoms of the sheet's lowest plane lie from 2.02 to 4.63 Å over the contact's top plane, and the barriers are means over places that differ by up to 0.68 eV", "a bond in the sheet has changed by over 10%, so the barriers only say where the free sheet's edges would lie"]}, "run_times": ["starting structure from the learned potential PET-MAD, 2 runs (138 to 165 atoms): 149 to 180 s each on 16 vCPUs (AMD EPYC, Intel Xeon).", "r²SCAN+rVV10 relaxation in our DFT code, 4 runs (138 to 165 atoms): 433 to 2,259 s each on 60 vCPUs (AMD EPYC).", "r²SCAN+rVV10 single point in our DFT code, 2 runs (138 to 165 atoms): 158 to 200 s each on 60 vCPUs (AMD EPYC).", "r²SCAN+rVV10 single points on the whole and its two parts in our DFT code, 2 runs (138 to 165 atoms): 188 to 248 s each on 60 vCPUs (AMD EPYC)."]}